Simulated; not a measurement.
{"formula": "C15H17N3O2S", "space_group": "P-1", "property": "refractive index and optical absorption", "method": {"name": "r²SCAN+rVV10 by independent particles, moved to HSE06's gap, without excitons, local fields, phonons or spin–orbit coupling", "program": "dft", "known_error": "In our tests on three crystals of molecules or rare-gas atoms the refractive index was 6 to 9% too high, partly because their relaxed cells are denser than the measured ones."}, "notes": ["Local fields, which are strong in a molecule or a molecular ion, would lower the index most along its bonds, and can halve the birefringence, though they hardly changed a carbonate's.", "The onsets rest on HSE06's gap, which is too narrow in such crystals, and leave out excitons, which lower a real edge and so take back much of that error, or reverse it. In our two tests, that gap lay 0.3 and 0.4 eV above the measured edge of absorption.", "Coordinates of k are in the reciprocal axes of the conventional cell."], "caution": "The crystal's structure or ground state is in some doubt; see the notes after the results.", "structure": {"cell": {"a": 6.899, "b": 8.225, "c": 12.594, "alpha": 88.08, "beta": 76.25, "gamma": 86.63}, "sites": [["C", "2i", 0.1419, 0.3889, 0.384], ["C", "2i", 0.1444, 0.0521, 0.7663], ["C", "2i", 0.1536, 0.7834, 0.9496], ["C", "2i", 0.1643, 0.2741, 0.4625], ["C", "2i", 0.1874, 0.3437, 0.2751], ["C", "2i", 0.2115, 0.8778, 0.7461], ["C", "2i", 0.2197, 0.761, 0.8289], ["C", "2i", 0.2309, 0.1127, 0.4342], ["C", "2i", 0.2549, 0.1854, 0.2449], ["C", "2i", 0.2771, 0.0694, 0.3237], ["C", "2i", 0.2849, 0.7992, 0.645], ["C", "2i", 0.3023, 0.6152, 0.7784], ["C", "2i", 0.3054, 0.8517, 0.534], ["C", "2i", 0.3137, 0.8518, -0.0012], ["C", "2i", 0.3457, 0.4572, 0.8302], ["H", "2i", 0.0132, 0.0897, 0.735], ["H", "2i", 0.018, 0.864, 0.9672], ["H", "2i", 0.0958, 0.5136, 0.4051], ["H", "2i", 0.1028, 0.0752, 0.8537], ["H", "2i", 0.1111, 0.6666, 0.9897], ["H", "2i", 0.1328, 0.3074, 0.5478], ["H", "2i", 0.2034, 0.0707, 0.5934], ["H", "2i", 0.2098, 0.3896, 0.8569], ["H", "2i", 0.2636, 0.1342, 0.7304], ["H", "2i", 0.2602, 0.8648, 0.0871], ["H", "2i", 0.288, 0.1537, 0.1596], ["H", "2i", 0.3297, 0.9463, 0.3011], ["H", "2i", 0.3571, 0.9707, 0.9621], ["H", "2i", 0.4003, 0.4768, 0.903], ["H", "2i", 0.401, 0.5589, 0.6105], ["H", "2i", 0.4475, 0.7698, 0.9842], ["H", "2i", 0.4564, 0.3812, 0.7741], ["O", "2i", 0.0961, 0.6016, 0.2217], ["O", "2i", 0.2164, 0.4247, 0.0958], ["N", "2i", 0.1649, 0.4639, 0.1925], ["N", "2i", 0.2442, 0.011, 0.5221], ["N", "2i", 0.3383, 0.6405, 0.6693], ["S", "2i", 0.3971, 0.7259, 0.4291]], "relaxed_in": "r²SCAN+rVV10", "starting_structure": "a measured one from the Crystallography Open Database"}, "values": {"refractive_index_at_long_wavelengths": 2.01, "electronic_permittivity": 4.04, "refractive_index_at_589_nm": 2.51, "refractive_index_at_589_nm_by_polarisation": {"at 16° from a": 1.66, "at 40° from b": 2.13, "at 35° from c": 3.41}, "birefringence_at_long_wavelengths": 0.799, "birefringence_at_589_nm": 1.751, "abbe_number": null, "onset_of_direct_absorption_at_1_per_μm_eV": 2.15, "onset_above_band_gap_eV": 0.14, "onset_of_direct_absorption_at_10_per_μm_eV": 2.28, "direct_absorption_at_589_nm_per_μm": 0.14, "efficiency_of_an_ideal_solar_cell_0.5_μm_thick_by_direct_absorption_percent": 18.1}, "ground_state": {"method": "r²SCAN+rVV10", "program": "dft", "energy_above_hull_meV_per_atom": 244, "magnetic_order": "none"}, "notes_on_the_results": {"notes": ["Every transition is moved up by 0.60 eV, which makes the least direct gap 2.10 eV, as in HSE06. The band gap in HSE06 is 2.01 eV, and without phonons nothing is absorbed between the two.", "The transition across r²SCAN+rVV10's least direct gap, at the zone-boundary point k = (0, 0, 0.5), is forbidden or nearly so: its Kane energy 2|p|²/m is under 0.01 eV. The first transition at that point whose mean Kane energy is 1 eV or more lies 0.86 eV higher.", "Some polarisation reaches 1 per μm at 2.13 eV, and at 2.43 eV all of them do, a spread of 0.30 eV. The first polarisation lies at 36° from c and the last at 35° from b, 80° apart.", "Up to 9 eV, the mean ε₂, smoothed by 0.1 eV, has 6 peaks, of which the lowest in energy and the most prominent are 4.9 at 2.5 eV, 4.3 at 3.3 eV, 2.0 at 5.1 eV and 2.7 at 6.3 eV.", "Light of 589 nm lies above the direct gap, so the index there is the real part of a complex one, which we haven't tested and which can change fast with the wavelength. The mean index doesn't rise from 656 nm to 486, where it is 2.28 and 1.20, so it has no Abbe number.", "Sunlight (AM1.5G) offers 14.3 mA/cm² above the band gap of 2.01 eV, of which a film 500 nm thick on a mirror, with no reflection at its front, absorbs 11.5 by direct transitions. With only the radiative loss of a perfect absorber with that gap, a film's efficiency would be 18.1%.", "The remaining notes are on the crystal's structure and ground state.", "In our tests on crystals of molecules, so narrow a gap in r²SCAN+rVV10 was typically 25 to 40% narrower than HSE06's, which may itself be too narrow."]}, "run_times": {"this_property": ["HSE06 single point with band energies (76 atoms, 18 k-points, bands at 6 k-points): 64 s on 32 vCPUs (Intel Xeon).", "r²SCAN+rVV10 single point with independent-particle optics (76 atoms, 30 k-points, 284 bands, k·p interpolation between the k-points): 1.9 min on 16 vCPUs (Intel Xeon).", "r²SCAN+rVV10 single point with independent-particle optics (76 atoms, 30 k-points, 1 k-point for the optics, 97 empty bands): 28 s on 16 vCPUs (AMD EPYC).", "Together these used 71 vCPU-minutes."]}}